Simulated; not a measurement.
{"formula": "MgMnVS4", "space_group": "Imm2", "property": "band gap", "method": {"name": "HSE06, without phonons or spin–orbit coupling", "program": "dft", "known_error": "In our tests HSE06 and r²SCAN disagreed on which magnets are half-metals, as on Co₂MnSi and Co₂FeSi, and we have no test of one spin's gap against measurement."}, "notes": ["HSE06 exaggerates a metal's splitting of the spins, and can make a half-metal of one that really has no such gap, or no moments.", "The calculation keeps the crystal's symmetry, so it could miss a gap that needs orbitals or charges to order, or atoms to pair.", "The remaining notes are on the crystal's structure and ground state.", "Without a U, r²SCAN can turn an insulating sulfide or selenide with moments into a metal, as r²SCAN did GaV₄S₈ in our tests, though most such metals had no gap in HSE06 either.", "r²SCAN can give a metal moments that are too large, or that the real one lacks, and can choose the wrong order."], "structure": {"cell": {"a": 7.072, "b": 7.233, "c": 10.5}, "sites": [["Mg", "2a", 0, 0, 0], ["Mg", "2b", 0, 0.5, 0.2517], ["Mn", "4d", 0, 0.2457, 0.6134], ["V", "4c", 0.2686, 0, 0.3696], ["S", "4c", 0.235, 0, 0.6028], ["S", "4c", 0.2761, 0, 0.1342], ["S", "4d", 0, 0.2199, 0.3777], ["S", "4d", 0, 0.2606, 0.8547]], "relaxed_in": "r²SCAN", "starting_structure": "a calculated one from the Alexandria database"}, "values": {"band_gap_eV": 0.0, "gap_of_one_spin_eV": 2.42}, "ground_state": {"method": "r²SCAN", "program": "dft", "energy_above_hull_meV_per_atom": 52, "band_gap_eV": 0.0, "magnetic_order": "ferromagnetic"}, "notes_on_the_results": {"notes": ["It is a half-metal in HSE06: the minority spin has a gap of 2.42 eV, with the Fermi level about 1.0 eV above the gap's lower edge.", "In r²SCAN it is a half-metal too."]}, "run_times": {"this_property": ["HSE06 single point with band energies (14 atoms, 4×4×4 k-mesh, bands at 7 k-points, spin-polarised): 2.2 min on 16 vCPUs (AMD EPYC).", "HSE06 single point with band energies (14 atoms, 4×4×4 k-mesh, bands at 7 k-points, spin-polarised): 83 s on 32 vCPUs (AMD EPYC).", "PBEsol+U single point, 6 runs (14 atoms, 2×2×2 k-mesh, spin-polarised): 6 to 11 s each on 4 vCPUs (AMD EPYC), summing to 54 s.", "PBEsol+U search for the lowest filling of the orbitals (14 atoms, 2×2×2 k-mesh, spin-polarised, light settings): 64 s on 4 vCPUs (AMD EPYC).", "Together these used 88 vCPU-minutes."]}}